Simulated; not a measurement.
{"material": "amorphous Al₅₇Ge₃₁Y₁₂ oxide", "family": "silicate glasses and oxynitrides", "design": {"base": "Al", "second": "Y", "second_percent": 12, "third": "Ge", "third_percent": 31, "fourth": null, "fourth_percent": 0, "nitrogen": 0}, "nominal_atomic_percent": {"Al": 21.47, "Ge": 11.68, "O": 62.34, "Y": 4.52}, "method": "One cell of this glass, which learned potentials quenched from the melt and DFT then relaxed. One cell's values scatter about the glass's. Springs kept the hot anions from pairing. So fast a quench leaves more disorder than a real glass has, and the composition may really crystallise or unmix. VASP then calculated the cells in r²SCAN+rVV10 at one k-point, without spin. A cell counts as relaxed if no force is over 0.15 eV/Å. A learned potential proposes how the ions follow a strain or a field, and directions in which it slides are pinned. That can leave one cell's modulus a fifth too high. The moduli are Voigt's averages, an upper bound. Neighbours are counted within 1.32 times the cation's usual distance to its three nearest anions, and their means are over the cations. The mean bond length averages each kind of bond's median. The formation energy is from the elements' crystals and molecules, whose runs had their own cutoff and k-meshes, with no correction. The electrons' responses are plain r²SCAN's. The spectrum is of independent electrons on a finer mesh, with the empty bands raised by HSE06's shift. Tauc's line is fitted where α is 30,000 to 200,000 per cm, and no gap is given where it ends well below the cells' lowest transitions. The index is at 633 nm, from ε∞ in a finite field, with that spectrum's dispersion.", "check_against_measurements": {"summary": "Against measurements on dense films and bulk glasses of oxides and oxynitrides, this method's mean error, and its root-mean-square error in a change, were: density 1% low and 5% (45 cases); Young's modulus 18% low and 21% (29 cases); index 1% high and 3% (34 cases); dielectric constant κ 3% low and 37% (76 cases); Tauc gap 13% low and 23% (31 cases, and 1 with no value). Over amorphous materials of all sorts, they were 1% high and 2% for 50 bond lengths, and 1% high and 13% for 53 coordination numbers. No formation energy or thermal conductivity was compared.", "properties": {"density": {"bar": "met", "least_change_taken_as_resolved": "12%"}, "Young's modulus": {"bar": "missed, with an error in a change of 21% (23% among films), against a bar of 11% and 64% for predicting no change", "least_change_taken_as_resolved": "26%"}, "refractive index": {"bar": "missed, with an error in a change of 4.1% among films, against a bar of 3.5% and 19% for predicting no change", "least_change_taken_as_resolved": "7%"}, "dielectric constant κ": {"bar": "missed, with an error in a change of 37% (45% among films), against a bar of 15% and 90% for predicting no change", "least_change_taken_as_resolved": "57%"}, "Tauc gap": {"bar": "missed, with an error in a change of 23%, against a bar of 9% and 39% for predicting no change", "least_change_taken_as_resolved": "26%"}, "mean bond length": {"bar": "missed, with an error in a change of 2.7% among films, against a bar of 2% and 22% for predicting no change", "least_change_taken_as_resolved": "4%"}, "mean coordination number": {"bar": "missed, with an error in a change of 13% (15% among films), against a bar of 10% and 69% for predicting no change", "least_change_taken_as_resolved": "17%"}}}, "atoms_in_the_cell": {"Al": 22, "Ge": 12, "O": 63, "Y": 4}, "density_g_per_cm3": 4.073, "youngs_modulus_gpa": 119.184, "mean_coordination": 5.053, "mean_bond_length_angstrom": 1.923, "formation_energy_ev_per_atom": -2.766, "bulk_modulus_gpa": 103.601, "shear_modulus_gpa": 45.55, "failures": [], "structure_from_the_learned_potential": {"cubic_cell_side_angstrom": 10.52, "positions_angstrom": {"Al": [[8.757, 8.818, 9.801], [6.978, 10.106, 3.095], [7.08, 6.999, 7.577], [4.522, 5.276, 8.809], [7.381, 6.977, 4.34], [1.682, 4.232, 7.422], [9.417, 5.304, 7.34], [9.846, 9.664, 2.402], [0.136, 6.702, 0.921], [5.713, 4.091, 4.714], [0.651, 7.47, 8.039], [9.315, 8.267, 6.084], [4.496, 10.083, 4.158], [0.166, 6.796, 3.757], [4.963, 1.892, 10.328], [4.478, 2.964, 7.477], [6.825, 9.536, 6.18], [6.69, 0.793, 8.548], [0.072, 3.782, 4.906], [1.915, 2.281, 10.07], [6.011, 7.398, 9.905], [8.183, 0.787, 0.268]], "Ge": [[1.788, 0.788, 2.952], [0.568, 0.058, 8.133], [2.954, 2.562, 4.869], [9.782, 2.645, 8.802], [6.713, 2.696, 2.22], [1.882, 9.072, 5.35], [7.072, 3.778, 7.721], [5.909, 7.109, 2.111], [2.845, 7.379, 2.575], [2.624, 7.359, 9.947], [8.166, 5.651, 1.005], [4.098, 9.86, 1.297]], "O": [[6.286, 5.665, 4.51], [3.65, 9.256, 5.613], [7.345, 8.015, 9.003], [6.216, 10.464, 4.805], [5.138, 2.804, 1.492], [3.512, 1.933, 6.448], [8.852, 9.707, 0.887], [9.79, 2.435, 4.12], [1.792, 0.695, 9.238], [8.637, 9.984, 3.65], [5.906, 10.013, 7.544], [1.091, 9.995, 4.056], [4.046, 3.766, 4.143], [10.001, 1.347, 7.6], [9.234, 7.121, 7.483], [3.67, 5.971, 10.162], [7.536, 2.075, 7.485], [5.751, 3.588, 6.402], [0.134, 5.07, 3.773], [3.407, 4.417, 7.74], [9.547, 3.912, 6.289], [6.723, 1.647, 10.174], [0.983, 3.222, 8.749], [8.093, 10.417, 9.211], [1.804, 2.592, 3.39], [8.795, 4.106, 8.736], [5.488, 8.312, 0.803], [4.338, 6.314, 2.451], [2.53, 8.136, 8.371], [9.863, 5.127, 1.144], [7.554, 5.371, 7.137], [1.879, 7.428, 4.159], [4.507, 0.046, 10.252], [9.016, 7.146, 0.138], [7.04, 7.805, 6.012], [2.837, 8.403, 0.826], [10.461, 7.905, 2.313], [6.394, 8.297, 3.411], [1.654, 10.346, 6.771], [3.675, 8.932, 2.956], [10.379, 9.076, 8.77], [1.636, 3.555, 5.772], [7.676, 1.214, 2.03], [0.61, 8.156, 6.259], [0.706, 5.677, 7.523], [6.744, 2.82, 3.981], [3.325, 0.913, 4.118], [8.576, 9.864, 6.296], [9.167, 7.237, 4.653], [9.542, 1.955, 10.391], [0.931, 6.897, 9.856], [4.965, 1.605, 8.458], [5.413, 6.726, 8.345], [6.46, 6.006, 0.409], [2.792, 0.581, 1.521], [7.608, 6.486, 2.497], [7.842, 3.869, 1.536], [5.354, 0.017, 2.465], [3.521, 2.931, 10.172], [1.808, 6.152, 1.779], [5.742, 4.005, 8.873], [0.214, 0.682, 2.093], [1.369, 3.168, 0.936]], "Y": [[3.697, 10.345, 7.832], [3.16, 4.051, 1.762], [8.465, 1.434, 5.343], [10.035, 2.987, 1.978]]}}, "structure_relaxed_by_dft": {"cubic_cell_side_angstrom": 10.487, "positions_angstrom": {"Al": [[8.732, 8.781, 9.773], [6.981, 10.071, 3.075], [7.055, 6.996, 7.555], [4.492, 5.266, 8.785], [7.371, 6.954, 4.319], [1.669, 4.223, 7.398], [9.374, 5.301, 7.328], [9.822, 9.621, 2.398], [0.145, 6.663, 0.916], [5.689, 4.076, 4.698], [0.648, 7.448, 8.013], [9.29, 8.251, 6.068], [4.497, 10.057, 4.145], [0.167, 6.773, 3.745], [4.938, 1.878, 10.294], [4.465, 2.963, 7.467], [6.8, 9.507, 6.155], [6.678, 0.785, 8.534], [0.056, 3.764, 4.899], [1.895, 2.281, 10.025], [5.973, 7.38, 9.878], [8.168, 0.774, 0.274]], "Ge": [[1.783, 0.785, 2.926], [0.563, 0.053, 8.098], [2.933, 2.55, 4.859], [9.719, 2.636, 8.744], [6.682, 2.672, 2.204], [1.89, 9.04, 5.33], [7.051, 3.779, 7.709], [5.901, 7.062, 2.108], [2.834, 7.361, 2.571], [2.613, 7.348, 9.915], [8.149, 5.62, 0.989], [4.101, 9.824, 1.289]], "O": [[6.27, 5.644, 4.471], [3.662, 9.223, 5.598], [7.311, 7.996, 8.988], [6.206, 10.447, 4.788], [5.102, 2.787, 1.482], [3.492, 1.927, 6.447], [8.801, 9.654, 0.899], [9.754, 2.413, 4.116], [1.783, 0.694, 9.205], [8.627, 9.941, 3.653], [5.897, 9.976, 7.527], [1.089, 9.955, 4.026], [4.027, 3.76, 4.133], [9.978, 1.346, 7.535], [9.19, 7.11, 7.468], [3.661, 5.96, 10.147], [7.546, 2.075, 7.506], [5.747, 3.555, 6.381], [0.111, 5.051, 3.77], [3.39, 4.418, 7.704], [9.502, 3.891, 6.293], [6.7, 1.629, 10.17], [0.962, 3.214, 8.71], [8.087, 10.384, 9.179], [1.784, 2.582, 3.382], [8.747, 4.122, 8.732], [5.456, 8.292, 0.812], [4.32, 6.288, 2.456], [2.53, 8.124, 8.337], [9.844, 5.09, 1.13], [7.52, 5.373, 7.106], [1.875, 7.401, 4.156], [4.494, 0.033, 10.195], [8.992, 7.109, 0.126], [7.013, 7.783, 5.982], [2.807, 8.386, 0.837], [10.435, 7.874, 2.3], [6.388, 8.273, 3.395], [1.651, 10.322, 6.73], [3.676, 8.91, 2.952], [10.351, 9.038, 8.75], [1.615, 3.545, 5.759], [7.678, 1.206, 2.035], [0.609, 8.13, 6.246], [0.693, 5.667, 7.495], [6.721, 2.809, 3.967], [3.32, 0.909, 4.106], [8.546, 9.835, 6.291], [9.144, 7.216, 4.644], [9.516, 1.941, 10.342], [0.928, 6.871, 9.817], [4.977, 1.601, 8.425], [5.386, 6.711, 8.315], [6.42, 5.993, 0.425], [2.802, 0.589, 1.502], [7.615, 6.467, 2.486], [7.806, 3.848, 1.514], [5.358, 0.029, 2.453], [3.507, 2.924, 10.101], [1.795, 6.125, 1.779], [5.708, 3.998, 8.849], [0.212, 0.667, 2.058], [1.368, 3.16, 0.932]], "Y": [[3.69, 10.323, 7.802], [3.149, 4.042, 1.759], [8.425, 1.435, 5.342], [10.0, 2.967, 1.974]]}}, "run_times": ["melt and quench on the learned potential PET-MAD-S 1.6 (with VASP's single points, to correct its pressure), 6 runs (98 to 101 atoms): 3,896 to 9,522 s each on 4 vCPUs (AMD EPYC, Intel Xeon).", "r²SCAN+rVV10 relaxation in VASP, 6 runs (98 to 101 atoms): 420 to 1,017 s each on 16 vCPUs (AMD EPYC).", "r²SCAN response to a field in VASP, 4 runs (98 to 101 atoms): 870 to 1,689 s each on 16 vCPUs (AMD EPYC, Intel Xeon).", "r²SCAN+rVV10 force constants in VASP, 4 runs (98 to 101 atoms): 830 to 1,391 s each on 16 vCPUs (AMD EPYC, Intel Xeon).", "r²SCAN+rVV10 elastic constants in VASP, 6 runs (98 to 101 atoms): 691 to 1,602 s each on 16 vCPUs (AMD EPYC, Intel Xeon).", "HSE06 levels in VASP, 4 runs (98 to 101 atoms): 93 to 238 s each on 16 vCPUs (AMD EPYC, Intel Xeon).", "r²SCAN optical spectrum in VASP, 4 runs (98 to 101 atoms): 280 to 1,113 s each on 16 vCPUs (AMD EPYC, Intel Xeon)."]}